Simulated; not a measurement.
{"formula": "RbBaUI6", "space_group": "P-31c", "property": "Bader charges", "method": {"name": "r²SCAN+U (U = 1 eV on uranium), with Bader's analysis of the density", "program": "our DFT code", "known_error": "In our tests on over 100 crystals, our DFT code's and VASP's mean charges of an element differed by 0.01 e in the median, and by about 0.3 e at most, in perchlorates, where our DFT code's match a calculation with all the electrons."}, "notes": ["A Bader charge is not an oxidation state: in a salt it's usually smaller, and in an alloy it also counts how the atoms share the space.", "Our own script averages the atoms' charges, and gives any maximum of the density on a bond between two like atoms of a non-metal or metalloid to those atoms.", "The values leave out spin–orbit coupling.", "The remaining notes are on the crystal's structure and ground state.", "The ground state's moments on uranium are the spins alone, without the orbital moments that spin–orbit coupling brings. The real moments on uranium, and their order, may be quite different, or they may vanish.", "In our tests on UO₂, CeO₂ and CeF₃, the gap in r²SCAN+U was about 1 to 3 eV too narrow (against the measured gaps in Chen and Kaltsoyannis, J. Phys. Chem. C 126, 11426, 2022; Lukens et al., Chemical Science, 2023; and Itoh et al., Journal of Luminescence, 2009).", "With spin–orbit coupling a gap in r²SCAN+U is usually too narrow, so it needn't be nearer the real one than the gap without.", "r²SCAN+U can choose the wrong magnetic order, or give one to a crystal that really has none."], "caution": "The crystal's structure or ground state is in some doubt; see the notes after the results.", "values": {"mean_charges_e": {"Rb": 0.86, "Ba": 1.53, "U": 1.9, "I": -0.71}, "mean_basin_volumes_Å3": {"Rb": 32.0, "Ba": 30.3, "U": 24.5, "I": 59.9}}, "structure": {"cell": {"a": 8.6, "c": 15.249}, "sites": [["Rb", "2b", 0, 0, 0], ["Ba", "2c", "1/3", "2/3", 0.25], ["U", "2d", "2/3", "1/3", 0.25], ["I", "12i", 0.0263, 0.3769, 0.6293]], "relaxed_in": "r²SCAN+U (U = 1 eV on uranium)", "starting_structure": "a calculated one from the Alexandria database"}, "ground_state": {"method": "r²SCAN+U", "program": "our DFT code", "energy_above_hull_meV_per_atom": 33, "magnetic_order": "ferromagnetic", "kind_of_order_is_decided_in_this_method": false}, "notes_on_the_results": {"notes": ["The basins leave out 9% of the cell, where the density is under 0.001 electrons per bohr³.", "The remaining notes are on the crystal's structure and ground state.", "The magnetic order is undecided, since the lowest states are too close to rank with confidence. The spins lie 8.6 Å or more apart and hardly couple, so they would be paramagnetic at all but the lowest temperatures.", "The ground state's band edges weren't searched for again with spin–orbit coupling, so its gap with that may be too wide."]}, "run_times": {"this_property": ["Our DFT code, r²SCAN+U single point with Bader charges (18 atoms, 48 k-points, spin-polarised): 54 s on 16 vCPUs (Intel Xeon)."]}}